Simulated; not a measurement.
{"formula": "Ca2Rh5ZnAs2", "space_group": "P4/mbm", "property": "optical response and colour of a metal", "method": {"name": "r²SCAN", "program": "dft", "known_error": "In our tests on 21 metals, its reflectance near 633 nm missed the measured one by 4 percentage points in the median, but by 19 to 28 in copper, TiN and AuAl₂, and in an earlier test by 38 in VN."}, "notes": ["The spectrum is that of independent particles, without local fields or spin–orbit coupling. The free electrons' damping isn't calculated, but taken as 0.1 eV. The transitions between bands are smeared by 0.1 eV, and their lifetimes, which would smooth peaks and dips, are left out.", "A reflectance is a flat surface's at normal incidence, and the colour is that of its mirror reflection in daylight. They and ε are means over polarisations. The film is free-standing and has that mean ε, and the sunlight is AM1.5G. The sphere is far smaller than the wavelength, and a value for a range is a mean over photon energy.", "The lowest plasmon is taken as the first energy at which ε₁ rises through zero with an ε₂ under 2, or under 5 if that zero is sharp. The strongest peak of energy loss can lie far higher. Over 8 eV ε₁ often grazes zero, so the plasmon can be many eV wide, and another zero could have counted. Its energy hasn't been tested against measurement."], "values": {"unscreened_plasma_energy_of_free_electrons_eV": 2.84, "least_unscreened_plasma_energy_over_polarisations_eV": 1.7, "polarisation_of_plasmon_and_onset": "along c", "lowest_plasmon_eV": 11.67, "interband_onset_eV": null, "reflectance_percent": {"450 nm": 45, "550 nm": 54, "633 nm": 56, "650 nm": 57}, "permittivity_at_633_nm": {"ε1": -2.7, "ε2": 20}, "interband_ε2": {"0.5 eV": 64, "0.75 eV": 44, "1 eV": 34, "1.25 eV": 27, "1.5 eV": 20, "2 eV": 19, "3 eV": 10, "5 eV": 6.9}, "plasmonic_quality_−ε1/ε2_at_633_nm": 0.14, "colour_CIELAB": {"L*": 78, "a*": 0, "b*": 9, "C*": 9}, "sunlight_absorbed_by_an_opaque_piece_percent": 44, "daylight_through_a_10_nm_film_percent": 28, "width_of_hyperbolic_range_eV": 0.0, "absorption_of_a_small_sphere_in_water_um2_per_um3": {"400 to 700 nm": 19, "700 to 1350 nm": 5.1}, "mean_interband_ε2_from_800_to_2500_nm": 36}, "structure": {"cell": {"a": 9.752, "c": 3.457}, "sites": [["Ca", "4g", 0.1717, 0.6717, 0], ["Rh", "2c", 0, 0.5, 0.5], ["Rh", "8j", 0.0673, 0.2056, 0.5], ["Zn", "2a", 0, 0, 0], ["As", "4g", 0.3712, 0.8712, 0]], "relaxed_in": "r²SCAN", "starting_structure": "a calculated one from the Alexandria database"}, "ground_state": {"method": "r²SCAN", "program": "dft", "energy_above_hull_meV_per_atom": 71, "magnetic_order": "none"}, "notes_on_the_results": {"notes": ["The free electrons' plasma energy is 2.84 eV (1.7 across c and 4.3 along c). The plasmon is given for light polarised along c, where the crystal conducts best. That polarisation's ε₁ first rises through zero at 2.91 eV, but with an ε₂ of 8.3 that is too damped to count as a plasmon. The lowest zero that is sharp, or has little loss, is the plasmon at 11.67 eV.", "Up to 8 eV, the mean ε₂ of the transitions between bands has a local peak of 8.0 at 5.5 eV. For light polarised along c, the ε₂ of the transitions between bands is already over 1 at 0.3 eV, the lowest energy that is looked at, so no onset is given. A clear window, in which it stays under 1 just above the plasmon, is looked for only where the plasmon lies under 5 eV.", "At 633 nm, by axis, ε is 0.40 + 19i across c and −9.0 + 20i along c. Depending on the polarisation, it reflects 53% across c and 64% along c, a contrast of 11 points.", "The absorption of a small sphere of it in water has no strong, clear peak between 0.5 and 5 eV, but rises to 51 μm² per μm³ by 5 eV. The sphere's plasmon needs ε₁ near −3.5 and a small ε₂.", "From 0.3 eV, the lowest energy that is looked at, to 2.05 eV, ε₁ is negative for one polarisation and positive for another, and that is the widest of several such stretches. But to count as hyperbolic it has to be larger in size than ε₂ in both, and no such range is 0.05 eV wide. Within that stretch it comes nearest at 1.48 eV, where ε is 7.8 + 23i across c and −12 + 17i along c."]}, "run_times": {"this_property": ["r²SCAN single point with independent-particle optics (20 atoms, 224 k-points, 112-point k-mesh for the optics, 319 bands, k·p interpolation between the k-points): 7.9 min on 4 vCPUs (Intel Xeon)."]}}